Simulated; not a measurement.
{"step": "SiH2Cl2* → SiHCl2* + H*", "covered_by": "CH2CHCH2*, 2 in the cell, or 1.7 a nm²", "face": "NiSi(111)", "about": "Part of a network of reactions for the thermal atomic layer deposition of NiSi on itself. The slab was cut from the crystal at rev-vdW-DF2's lattice (a = 5.156, b = 3.364, c = 5.600 Å), and is 8.2 Å thick, with its lowest 57% of atoms held and Ni and Si outermost. In rev-vdW-DF2 it had the lowest surface energy, by only 1 to 3%, of 39 endings of 9 low-index faces that aren't polar, each in its smallest cell, at chemical potentials midway between those of the film's equilibria with its two neighbouring solids. In rev-vdW-DF2's tests of this slab with Cl, CO and an adatom, a finer k-mesh than the energies' moved an energy of adsorption by up to 0.01 eV (0.8%), a wider cell (where the site was the same) by 0.009 eV (0.7%), and more held layers by 0.03 eV (2.3%), where the percentages are of those energies' mean size.", "method": "Plane-wave PAW DFT in our DFT code. rev-vdW-DF2 made the structures and vibrations, from starts that learned potentials proposed, and r²SCAN+rVV10, optB88-vdW and RPBE are single points on those structures. optB88-vdW is close kin to rev-vdW-DF2, so their agreement shows little. RPBE has no dispersion, so it binds large fragments too weakly, to the slab and to each other. A star marks what is adsorbed. Energies are electronic, with no zero-point energy unless they say so. PET-MAD ran with D3 dispersion. The slab is Ni42Si48, with its lowest 51 atoms held, in a cell of 1.16 nm² by 25 Å, with a dipole correction. Its k-mesh is 2×2 shifted for structures and 3×3 shifted for energies, which are extrapolated from a Gaussian smearing of 0.2 eV. Each energy had a search for lower electronic states. rev-vdW-DF2's also tested for a magnet, and the other methods have spin only where it found one. In a bond or a structure the slab's atoms are marked (s) and the layer's (l), and z is from the slab's highest atom under the layer alone. Atoms count as bonded within 1.22 times the sum of their covalent radii plus 0.1 Å, and hollows of different stacking aren't told apart. Wavenumbers are with the slab held still, so by the reduced mass the stretch of a bond to one of its atoms is too low, by up to about half where that atom is much the lighter. The layer is held still too, so the stretch of a heavy atom's bond to one of its light atoms can be several times too low. The layer's copies are spectators, and whatever the equation names is added to them. Every structure has that same count, which stay whole on the slab but are arranged anew, and its energy is taken against the layer alone, as its own search arranged it, which needn't be the lowest way. What is added can squeeze the spectators into the rest of a small cell, which can cost more than on a wide face at this coverage. Only a metal atom that is added, bare or in a complex, may bond to spectators, and not if one of its ligands is their like. Any other bond to one counts as another species, and so as another step. Whether such a layer would form, or last at a process's temperature, isn't tested here. Each reactant and product is at its lowest found, in a cell of its own with the whole layer. But SiH2Cl2* was sought by landing the free molecule, so a lower form may lie behind a barrier. A path may pass through such a form, and the values still count from the given one.", "the_layer_alone_in_rev-vdW-DF2": {"copies_by_their_bonds": {"C to 1 Si (×3)": 2}}, "search": "The learned potential PET-MAD began 18 scans and 40 guesses with the bonds half made, tried tops in 112 further arrangements of the spectators, and refined the lowest. DFT tried 2 of its lowest paths, and a lower one may exist. Moves between sites, of the spectators too, are taken to be faster than the step.", "known_errors": ["Against 15 barriers of small molecules on Ru, Rh, Ir and NiAl, derived from measurements (three are those of functionals that match molecular beams, one of them RPBE), the mean absolute error was 0.41 eV (46% of the mean size) in rev-vdW-DF2, 0.50 (55%) in r²SCAN+rVV10, 0.35 (39%) in optB88-vdW and 0.16 (18%) in RPBE. On average rev-vdW-DF2 put the 7 from the gas 0.56 eV (77%) too low, the 5 splittings on the surface 0.29 eV (31%) too low and the 3 recombinations 0.28 eV (22%) too high. In rev-vdW-DF2, 29 differences between them of over 0.2 eV (0.87 on average) were 58% off, and 86% had the right sign. So rev-vdW-DF2 missed our pass mark (0.2 eV and 25%, with differences under 50% off and 85% right in sign). RPBE met it. Trends between faces are barely tested. No measured case had a halogen, a precursor or a large ligand, or was on Mo or a silicide.", "That check is of clean faces. Among spectators only two values were checked, water's binding among O on Ru and CO's barrier to burning among O on Rh (with 0.44 of a layer, against the measured 0.5), and the mean absolute error was 0.18 eV (20% of the mean size) in rev-vdW-DF2, 0.33 (37%) in r²SCAN+rVV10, 0.18 (21%) in optB88-vdW and 0.27 (30%) in RPBE. These are too few for a pass.", "A lower arrangement may exist. A fragment that is no step's reactant has seldom had such a start.", "Of 161 random states and tops on covered faces, a search twice as long from another seed found one lower by over 0.1 eV for 29 (18%), by 1.12 eV at most, and only a higher one for 25. It found one for 1 of the 2 that had none.", "In 14 random cases with no spin in the narrower cells, VASP's r²SCAN+rVV10 gave the saddles' heights over their two ends within 0.008 eV of this program's on average (1.0% of their mean size), and 0.04 eV at worst."], "outcome": "The top is a saddle that was converged on DFT's forces, with a negative curvature along its mode. DFT relaxations from its two sides gave the structures before and after it. Those could stop at 0.05 eV/Å, so either may be a shelf and no true minimum. The saddle's mode hardly changes the reacting Si–H distance, so it's mainly another motion, such as a turn, a slide or an approach to the slab.", "top_above_the_reactants_eV": {"covered": {"rev-vdW-DF2": 0.14, "r²SCAN+rVV10": 0.09, "optB88-vdW": 0.24, "RPBE": 0.33, "range": "0.24 eV, 120% of their mean size (0.15 eV without RPBE)"}, "clean": {"rev-vdW-DF2": 0.18, "r²SCAN+rVV10": 0.16, "optB88-vdW": 0.27, "RPBE": 0.28}}, "top_above_the_free_molecule_eV": {"covered": {"rev-vdW-DF2": -0.28, "r²SCAN+rVV10": -0.35, "optB88-vdW": -0.29, "RPBE": 0.54, "range": "0.89 eV, 244% of their mean size (0.07 eV without RPBE)", "signs": "differ, but only by RPBE's"}, "clean": {"rev-vdW-DF2": -0.22, "r²SCAN+rVV10": -0.26, "optB88-vdW": -0.22, "RPBE": 0.48}}, "top_above_the_products_eV": {"covered": {"rev-vdW-DF2": 1.44, "r²SCAN+rVV10": 1.57, "optB88-vdW": 1.52, "RPBE": 1.49, "range": "0.13 eV, 9% of their mean size (0.13 eV without RPBE)"}, "clean": {"rev-vdW-DF2": 1.45, "r²SCAN+rVV10": 1.63, "optB88-vdW": 1.51, "RPBE": 1.48}}, "reaction_energy_eV": {"covered": {"rev-vdW-DF2": -1.3, "r²SCAN+rVV10": -1.48, "optB88-vdW": -1.27, "RPBE": -1.15, "range": "0.33 eV, 25% of their mean size (0.21 eV without RPBE)", "signs": "agree"}, "clean": {"rev-vdW-DF2": -1.27, "r²SCAN+rVV10": -1.47, "optB88-vdW": -1.24, "RPBE": -1.21}}, "rise_of_the_top_from_the_clean_face_eV": {"rev-vdW-DF2": -0.06, "r²SCAN+rVV10": -0.09, "optB88-vdW": -0.07, "RPBE": 0.06, "range": "0.15 eV, of values near zero (0.03 eV without RPBE)", "signs": "differ, but only by RPBE's"}, "rates": {"about": "By transition-state theory, at kT/h over the highest in free energy of the top and the two sides, with no tunnelling, diffusion or count of equivalent paths. Where two fragments meet, a constant is per site, and is to be multiplied by both coverages. The adsorbate's atoms vibrate harmonically on a rigid slab, with imaginary modes and those under 50 cm⁻¹ raised to that, which understates the entropy of what is loosely bound. They leave out the layer's own vibrations and the entropy of its arrangements.", "°C": [200, 300, 400], "forward": {"rev-vdW-DF2_zero_point_change_to_the_top_eV": -0.02, "rev-vdW-DF2_prefactor_over_the_top_at_300_°C_per_s": "3.7e+11", "log10_rate_constant_per_s": {"rev-vdW-DF2": [10.2, 10.5, 10.6], "r²SCAN+rVV10": [10.9, 11.0, 11.1], "optB88-vdW": [9.2, 9.6, 9.9], "RPBE": [8.2, 8.8, 9.2], "range": [2.7, 2.2, 1.9], "range_without_RPBE": [1.7, 1.4, 1.2]}}, "backward": {"rev-vdW-DF2_zero_point_change_to_the_top_eV": 0.01, "rev-vdW-DF2_prefactor_over_the_top_at_300_°C_per_s": "3.0e+12", "log10_rate_constant_per_s": {"rev-vdW-DF2": [-3.0, -0.3, 1.6], "r²SCAN+rVV10": [-4.3, -1.4, 0.6], "optB88-vdW": [-3.8, -0.9, 1.1], "RPBE": [-3.4, -0.7, 1.3], "range": [1.3, 1.1, 1.0], "range_without_RPBE": [1.3, 1.1, 1.0]}}, "from_the_gas": {"about": "Of an ideal gas that is trapped at every collision, and then either leaves or takes this step, on 15 sites a nm². It assumes a free way to where the path begins, which may be a ready hole in the layer, so the real chance may be orders of magnitude lower.", "collisions_per_site_and_s_at_10_Pa": [8000.0, 7300.0, 6700.0], "log10_chance_per_collision_if_the_way_in_is_free": {"rev-vdW-DF2": [-1.5, -1.9, -2.1], "r²SCAN+rVV10": [-0.8, -1.2, -1.5], "optB88-vdW": [-1.4, -1.7, -2.0], "RPBE": [-10.2, -9.1, -8.2], "range": [9.4, 7.9, 6.7], "range_without_RPBE": [0.7, 0.7, 0.6]}}}, "in_rev-vdW-DF2": {"apart": {"SiH2Cl2*": "it lies clear of the slab", "SiHCl2*": "Si to 1 Si", "H*": "H to 1 Si"}, "along_the_path": {"before": {"eV_against_the_top_on_the_structures_mesh": -0.1, "parting_Si2–H4_Å": 1.48, "bonded": "it lies clear of the slab"}, "top": {"eV_against_the_top_on_the_structures_mesh": 0.0, "parting_Si2–H4_Å": 1.57, "bonded": "Si to 1 Ni; H to 1 Ni"}, "after": {"eV_against_the_top_on_the_structures_mesh": -0.5, "parting_Si2–H4_Å": 2.79, "bonded": "Si to 1 Ni and 1 Si; H to 1 Ni and 1 Si"}}, "at_the_top": {"bonds_to_the_slab_Å": {"Si2–Ni(s)": [2.74], "H4–Ni(s)": [1.63]}, "own_bonds_Å": {"Cl1–Si2": 2.08, "Si2–H3": 1.48, "Si2–H4": 1.57, "Si2–Cl5": 2.07}, "bader_charge_e": -0.08, "bader_charges_e": {"Cl1": -0.73, "Si2": 2.61, "H3": -0.62, "H4": -0.57, "Cl5": -0.75}, "work_function_eV": {"the_layer_alone": 4.2, "with_it": 4.35}, "wavenumbers_cm-1": "42i 24 33 48 102 171 203 448 500 517 711 735 1249 1649 2196", "to_the_nearest_spectators_Å": ["Si2–H(l) 2.69", "H3–H(l) 3.08"], "structure_Å": "Cl1 0.00 0.00 4.12; Si2 -1.33 -0.46 2.58; H3 -1.76 -1.86 2.76; H4 -0.34 -0.12 1.41; Cl5 -2.93 0.83 2.84; Ni(s) -0.86 -0.36 -0.12; H(l) 0.82 -2.04 2.26; H(l) -4.11 -3.70 1.99"}}, "notes": ["In RPBE the reactant lies above the free molecule at this structure, so barriers and rates from that state mean little there."], "run_times": ["a search for a fragment's layers with the learned potential PET-MAD (154 atoms): 4,420 s on 16 vCPUs (AMD EPYC).", "anneals by molecular dynamics, and relaxations with a learned potential, and not DFT (106 atoms): 54 s on one shared H100.", "relaxations with a learned potential, and not DFT (106 atoms): 1 s on one shared H100.", "rev-vdW-DF2 relaxation of a slab in our DFT code, 3 runs (106 atoms): 59 to 127 s each on 16 vCPUs (AMD EPYC).", "rev-vdW-DF2 single point on a slab in our DFT code, with a search for lower electronic states, 4 runs (106 to 111 atoms): 37 to 532 s each on 16 vCPUs (AMD EPYC, Intel Xeon).", "a search for a fragment's poses with the learned potential PET-MAD (95 atoms): 630 s on 16 vCPUs (AMD EPYC).", "a search for a step's saddles with the learned potential PET-MAD, 2 runs (95 to 111 atoms): 1,619 to 2,607 s each on 16 vCPUs (AMD EPYC, Intel Xeon).", "a search for a fragment's poses among spectators with the learned potential PET-MAD (111 atoms): 265 s on 16 vCPUs (Intel Xeon).", "rev-vdW-DF2 search for a saddle and its ends in our DFT code, with the learned potential PET-MAD choosing the steps (111 atoms): 1,447 s on 16 vCPUs (Intel Xeon).", "r²SCAN+rVV10 single point on a slab in our DFT code, with a search for lower electronic states, 2 runs (106 to 111 atoms): 218 to 382 s each on 16 vCPUs (Intel Xeon).", "optB88-vdW single point on a slab in our DFT code, with a search for lower electronic states, 2 runs (106 to 111 atoms): 78 to 90 s each on 16 vCPUs (AMD EPYC, Intel Xeon).", "RPBE single point on a slab in our DFT code, with a search for lower electronic states, 2 runs (106 to 111 atoms): 61 to 63 s each on 16 vCPUs (AMD EPYC, Intel Xeon).", "rev-vdW-DF2 force constants of an adsorbate by finite differences in our DFT code (111 atoms): 598 s on 16 vCPUs (Intel Xeon)."]}